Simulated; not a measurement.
{"formula": "Ni4B3", "space_group": "Pnma", "property": "relaxed structure and ground state", "method": {"name": "r²SCAN0", "program": "dft", "in_general": "The crystal is relaxed with density functional theory in a plane-wave PAW code, using r²SCAN0, a hybrid of r²SCAN with a quarter of exact exchange, with spin. DFT starts from a learned potential's guess (PET-MAD or PET-OMat) where that lies near the starting structure, and from the starting structure too where the guess goes far. A few collinear magnetic orders are tried wherever a moment survives, and the relaxation keeps the starting symmetry unless such an order lowers it. All this is at 0 K, for perfectly ordered crystals, without zero-point energy, spin–orbit coupling, a Hubbard U or long-range dispersion forces. Here r²SCAN relaxes each crystal first and searches its magnetic orders. r²SCAN0 then relaxes it again on a coarser k-mesh, and its energy is corrected to the usual mesh by the change that r²SCAN shows between the two. In HSE06, where we tested it, that leaves an error of about 2 meV per atom in an insulator, and up to 20 in a metal. Where both functionals give a crystal no moments and a gap of over 0.15 eV, and r²SCAN shows that the coarser mesh displaces its structure, that is corrected in the same way.", "caveats": ["Elemental Ni's magnetic order and energy are in doubt, since its d orbitals have several states. In our tests in HSE06, a ferromagnet of lower symmetry lay 0.05 eV per atom below the cubic one that was compared."]}, "notes": ["r²SCAN0 began from r²SCAN's result, and ran on a coarser k-mesh. Its energy is corrected to the usual mesh by the change that r²SCAN shows between the two, which in a metal leaves it uncertain by 5 to 20 meV per atom.", "Elemental Ni's magnetic order and energy are in doubt, since its d orbitals have several states. In our tests in HSE06, a ferromagnet of lower symmetry lay 0.05 eV per atom below the cubic one that was compared."], "values": {"volume_Å3_per_atom": 8.0, "density_g_per_cm3": 7.92, "formation_energy_eV_per_atom": -0.163, "band_gap_eV": 0.0, "magnetic_order": "none"}, "structure": {"cell": {"a": 11.768, "b": 2.948, "c": 6.455}, "sites": [["Ni", "4c", 0.0493, 0.25, 0.2512], ["Ni", "4c", 0.1227, 0.25, 0.6683], ["Ni", "4c", 0.2995, 0.25, 0.8811], ["Ni", "4c", 0.353, 0.25, 0.4909], ["B", "4c", 0.0267, 0.25, 0.9351], ["B", "4c", 0.2426, 0.25, 0.1852], ["B", "4c", 0.4593, 0.25, 0.9772]], "relaxed_in": "r²SCAN0", "starting_structure": "a measured one from the Crystallography Open Database", "before_relaxation": {"space_group": "Pnma", "cell": {"a": 11.954, "b": 2.982, "c": 6.568}, "sites": [["Ni", "4c", 0.0503, 0.25, 0.249], ["Ni", "4c", 0.1244, 0.25, 0.6675], ["Ni", "4c", 0.2998, 0.25, 0.8788], ["Ni", "4c", 0.3516, 0.25, 0.4912], ["B", "4c", 0.0315, 0.25, 0.9328], ["B", "4c", 0.2435, 0.25, 0.1792], ["B", "4c", 0.4644, 0.25, 0.9815]]}}, "measured": ["Measured at an unlisted temperature: a = 11.954 Å, b = 2.982 Å and c = 6.568 Å (Acta Chemica Scandinavica, 1967; COD 1510943). The relaxed volume is 4.3% smaller. In the measured cell, the relaxed fractional coordinates put every atom within 0.07 Å of its measured place. One B atom's 2 nearest B in the measured crystal lie at a mean of 1.73 Å, and in the relaxed one the same atoms lie at a mean of 1.78 Å. Either the calculation or the measurement may be at fault, since published coordinates are often much less sure than the cell."], "notes_on_the_results": {"notes": ["Relaxed Ni₄B₃: space group Pnma, 28 atoms in the primitive cell, 8.00 Å³ per atom, 7.92 g/cm³", "Neighbours: Ni1 has 7 B at 2.05 to 2.31 Å and 6 Ni (2 at 2.46, 2 at 2.51 and 2 at 2.56 Å). Ni2 has 6 B at 2.06 to 2.17 Å and 7 Ni at 2.49 to 2.57 Å. Ni3 has 4 B (1 at 1.98, 2 at 2.00 and 1 at 2.07 Å) and 8 Ni at 2.43 to 2.60 Å. Ni4 has 6 B at 2.08 to 2.36 Å and 7 Ni at 2.43 to 2.60 Å. B1 and B3 have 2 B at 1.78 to 1.81 Å and 7 Ni at 1.98 to 2.15 Å. B2 has 9 Ni at 2.00 to 2.36 Å.", "Formation energy: −0.163 eV per atom, from fcc Ni (space group Fm-3m, antiferromagnetic in the lowest state that our search found in r²SCAN0, unlike the real metal) and α-rhombohedral B (space group R-3m).", "Magnetism: no moments. No lower state with moments came from a search in r²SCAN, or from a start with high spins in r²SCAN0.", "r²SCAN had relaxed the crystal to 8.21 Å³ per atom.", "Band gap (r²SCAN0): none, so it is a metal."]}, "run_times": {"this_calculation": ["The learned potential PET-OMat, first guess at the structure, which DFT may not use (28 atoms): 8 s on 4 vCPUs (Intel Xeon).", "r²SCAN single point, 14 runs: from 16 s (28 atoms, 72 k-points) to 2.1 min (56 atoms, 80 k-points, spin-polarised, light settings) on 4 vCPUs, summing to 12 min.", "r²SCAN single point (28 atoms, 432 k-points): 23 s on 16 vCPUs (AMD EPYC).", "r²SCAN relaxation (28 atoms, 168 k-points, 6 steps): 75 s on 4 vCPUs (Intel Xeon 6975P-C).", "r²SCAN0 single point, 3 runs (28 atoms, 72 k-points): from 2.5 min to 9.9 min (spin-polarised) on 32 vCPUs (AMD EPYC), summing to 22 min.", "r²SCAN0 relaxation (28 atoms, 72 k-points, 7 steps): 11 min on 32 vCPUs (AMD EPYC).", "Together these used 19 vCPU-hours."]}}